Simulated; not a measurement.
{"material": "amorphous Ge₀.₉Ta₀.₁O₂.₀₅ on 4H-SiC", "family": "amorphous insulators on GaN and silicon carbide", "design": {"channel": "4H-SiC", "host": "Ge", "guest": "Ta", "share": 0.1, "nitrogen": 0}, "what": "one periodic stack of amorphous Ge₀.₉Ta₀.₁O₂.₀₅ and 4H-SiC(0001), with two interfaces", "formula": "Ta4C120Ge32H24O86Si120", "method": "Quenched from the melt with the learned potential PET-MAD, and partly relaxed in r²SCAN with the channel's inner planes held. The barriers use this stack's line-up, HSE06 edges for the channel, and dielectric-dependent PBE0 edges for the vibrating glass. The channel is two mirrored halves, whose backs are capped with hydrogen and face each other across a gap.", "check_against_measurements": {"summary": "Barriers for holes were compared with 18 photoemission values from three groups, mostly of simple oxides on GaN. A change of insulator within one group's values was 0.63 eV off, against 1.03 eV for predicting no change, but among the metal oxides alone it was hardly better than predicting no change. Barriers for electrons failed the same check (1.6 eV off, no better than no change), and oxynitrides, the interface's own dipole and the other properties are unchecked.", "properties": {"barrier for holes": {"bar": "missed, with an error in a change of 0.63 eV, where 0.5 was allowed and predicting no change gives 1.03", "least_change_taken_as_resolved": "0.65 eV"}}, "failed": {"barrier for electrons": "an error in a change of 1.63 eV, against a bar of 0.50 and 1.60 for predicting no change"}}, "known_limit": "Against 12 measured cases on GaN and SiC, ten of this method's conduction edges were within about 0.8 eV, as often high as low. MgO's was about 3 eV too low, and that of an oxide of Al and Ti 1.5 eV too high. So a change in the barrier for electrons between insulators was no better than predicting none.", "caveats": ["By our own rule, a cell is partly crystallised if its cations' strongest Bragg peak is over half a perfect crystal's. Glassy ones have 0.15 to 0.4 of it, and some lie between.", "The hybrid's gaps of these glasses can miss those of real films by about 2 eV either way. Silica's is 9.9 eV against a measured 8.9 (Afanas'ev and Stesmans, 2000), and MgO's barriers on GaN are 2.3 eV for holes and 0.1 for electrons, against a measured 1.2 and 2.8 (Supardan and colleagues, 2019)."], "quench_ps": 13.8, "partly_crystallised": false, "strongest_bragg_peak_of_the_cations": 0.254, "barriers_ev": {"electrons": 1.206, "holes": 2.292}, "r2scan_gap_at_one_k_point_ev": 0.019, "largest_force_left_ev_angstrom": 0.158, "structure_from_learned_potential": {"lattice_angstrom": [[9.228, 5.328, 0.0], [-9.228, 5.328, 0.0], [0.0, 0.0, 48.207]], "sites_fractional": [["Si", 0.0008, 0.5028, 0.5682], ["Si", 0.1642, 0.8326, 0.5682], ["Si", 0.0005, 0.0026, 0.5688], ["Si", 0.1654, 0.3323, 0.5693], ["Si", 0.3288, 0.6697, 0.5696], ["Si", 0.3312, 0.1671, 0.5684], ["Si", 0.5016, 0.5051, 0.5699], ["Si", 0.6693, 0.8385, 0.5687], ["Si", 0.4953, 0.9975, 0.5673], ["Si", 0.6655, 0.3333, 0.5685], ["Si", 0.8289, 0.6636, 0.5693], ["Si", 0.8282, 0.1691, 0.569], ["C", 0.1648, 0.6676, 0.5543], ["C", 0.3305, 0.0005, 0.5551], ["C", 0.166, 0.1676, 0.5547], ["C", 0.3326, 0.5018, 0.557], ["C", 0.4994, 0.8325, 0.5556], ["C", 0.4997, 0.336, 0.5564], ["C", 0.6664, 0.6693, 0.5557], ["C", 0.8345, 0.0049, 0.5558], ["C", 0.6627, 0.1665, 0.5549], ["C", 0.8319, 0.4995, 0.5555], ["C", 0.9957, 0.8325, 0.5563], ["C", 0.9988, 0.3339, 0.5562], ["Si", 0.1664, 0.6667, 0.5161], ["Si", 0.3326, 0.0, 0.5162], ["Si", 0.1664, 0.1668, 0.5162], ["Si", 0.3332, 0.5004, 0.5171], ["Si", 0.4997, 0.8327, 0.5165], ["Si", 0.4999, 0.334, 0.5168], ["Si", 0.6666, 0.6671, 0.5166], ["Si", 0.8337, 0.0011, 0.5166], ["Si", 0.6661, 0.1668, 0.5162], ["Si", 0.8332, 0.5001, 0.5164], ["Si", 0.9989, 0.8329, 0.5168], ["Si", 0.9999, 0.3333, 0.5167], ["C", 0.1667, 0.5, 0.5033], ["C", 0.3333, 0.8333, 0.5033], ["C", 0.1667, 1.0, 0.5033], ["C", 0.3333, 0.3333, 0.5033], ["C", 0.5, 0.6667, 0.5033], ["C", 0.5, 0.1667, 0.5033], ["C", 0.6667, 0.5, 0.5033], ["C", 0.8333, 0.8333, 0.5033], ["C", 0.6667, 1.0, 0.5033], ["C", 0.8333, 0.3333, 0.5033], ["C", 0.0, 0.6667, 0.5033], ["C", 0.0, 0.1667, 0.5033], ["Si", 0.1667, 0.5, 0.464], ["Si", 0.3333, 0.8333, 0.464], ["Si", 0.1667, 1.0, 0.464], ["Si", 0.3333, 0.3333, 0.464], ["Si", 0.5, 0.6667, 0.464], ["Si", 0.5, 0.1667, 0.464], ["Si", 0.6667, 0.5, 0.464], ["Si", 0.8333, 0.8333, 0.464], ["Si", 0.6667, 1.0, 0.464], ["Si", 0.8333, 0.3333, 0.464], ["Si", 0.0, 0.6667, 0.464], ["Si", 0.0, 0.1667, 0.464], ["C", 0.1667, 0.6667, 0.4509], ["C", 0.3333, 0.0, 0.4509], ["C", 0.1667, 0.1667, 0.4509], ["C", 0.3333, 0.5, 0.4509], ["C", 0.5, 0.8333, 0.4509], ["C", 0.5, 0.3333, 0.4509], ["C", 0.6667, 0.6667, 0.4509], ["C", 0.8333, 0.0, 0.4509], ["C", 0.6667, 0.1667, 0.4509], ["C", 0.8333, 0.5, 0.4509], ["C", 0.0, 0.8333, 0.4509], ["C", 0.0, 0.3333, 0.4509], ["Si", 0.1667, 0.6667, 0.4118], ["Si", 0.3333, 0.0, 0.4118], ["Si", 0.1667, 0.1667, 0.4118], ["Si", 0.3333, 0.5, 0.4118], ["Si", 0.5, 0.8333, 0.4118], ["Si", 0.5, 0.3333, 0.4118], ["Si", 0.6667, 0.6667, 0.4118], ["Si", 0.8333, 0.0, 0.4118], ["Si", 0.6667, 0.1667, 0.4118], ["Si", 0.8333, 0.5, 0.4118], ["Si", 0.0, 0.8333, 0.4118], ["Si", 0.0, 0.3333, 0.4118], ["C", 1.0, 0.5, 0.3988], ["C", 0.1667, 0.8333, 0.3988], ["C", 0.0, 0.0, 0.3988], ["C", 0.1667, 0.3333, 0.3988], ["C", 0.3333, 0.6667, 0.3988], ["C", 0.3333, 0.1667, 0.3988], ["C", 0.5, 0.5, 0.3988], ["C", 0.6667, 0.8333, 0.3988], ["C", 0.5, 1.0, 0.3988], ["C", 0.6667, 0.3333, 0.3988], ["C", 0.8333, 0.6667, 0.3988], ["C", 0.8333, 0.1667, 0.3988], ["Si", 1.0, 0.5, 0.3595], ["Si", 0.1667, 0.8333, 0.3595], ["Si", 0.0, 0.0, 0.3595], ["Si", 0.1667, 0.3333, 0.3595], ["Si", 0.3333, 0.6667, 0.3595], ["Si", 0.3333, 0.1667, 0.3595], ["Si", 0.5, 0.5, 0.3595], ["Si", 0.6667, 0.8333, 0.3595], ["Si", 0.5, 1.0, 0.3595], ["Si", 0.6667, 0.3333, 0.3595], ["Si", 0.8333, 0.6667, 0.3595], ["Si", 0.8333, 0.1667, 0.3595], ["C", 0.1667, 0.6667, 0.3465], ["C", 0.3333, 0.0, 0.3465], ["C", 0.1667, 0.1667, 0.3465], ["C", 0.3333, 0.5, 0.3465], ["C", 0.5, 0.8333, 0.3465], ["C", 0.5, 0.3333, 0.3465], ["C", 0.6667, 0.6667, 0.3465], ["C", 0.8333, 0.0, 0.3465], ["C", 0.6667, 0.1667, 0.3465], ["C", 0.8333, 0.5, 0.3465], ["C", 0.0, 0.8333, 0.3465], ["C", 0.0, 0.3333, 0.3465], ["H", 0.1667, 0.6667, 0.3243], ["H", 0.3333, 0.0, 0.3243], ["H", 0.1667, 0.1667, 0.3243], ["H", 0.3333, 0.5, 0.3243], ["H", 0.5, 0.8333, 0.3243], ["H", 0.5, 0.3333, 0.3243], ["H", 0.6667, 0.6667, 0.3243], ["H", 0.8333, 0.0, 0.3243], ["H", 0.6667, 0.1667, 0.3243], ["H", 0.8333, 0.5, 0.3243], ["H", 0.0, 0.8333, 0.3243], ["H", 0.0, 0.3333, 0.3243], ["Si", 0.0098, 0.5088, 0.9989], ["Si", 0.1668, 0.8366, 0.0], ["Si", 0.0046, 0.0093, 0.9975], ["Si", 0.1744, 0.3392, 0.9995], ["Si", 0.3368, 0.6703, 0.0008], ["Si", 0.3373, 0.1735, 0.9996], ["Si", 0.5039, 0.5033, 0.0025], ["Si", 0.6695, 0.8293, 0.9984], ["Si", 0.4981, 0.0025, 0.0018], ["Si", 0.6717, 0.3323, 0.9992], ["Si", 0.8277, 0.6641, 0.9977], ["Si", 0.8473, 0.1721, 0.9997], ["C", 0.1717, 0.6731, 0.014], ["C", 0.331, 0.004, 0.0139], ["C", 0.1705, 0.1715, 0.013], ["C", 0.3363, 0.5038, 0.0139], ["C", 0.5042, 0.8361, 0.0126], ["C", 0.5057, 0.335, 0.0134], ["C", 0.6691, 0.6675, 0.0144], ["C", 0.8354, 0.0, 0.0122], ["C", 0.6733, 0.1677, 0.0127], ["C", 0.8371, 0.5017, 0.0115], ["C", 0.9977, 0.8355, 0.0108], ["C", 0.0088, 0.3415, 0.0131], ["Si", 0.1674, 0.6677, 0.0523], ["Si", 0.3321, 0.0007, 0.0524], ["Si", 0.167, 0.1672, 0.0518], ["Si", 0.333, 0.5003, 0.0525], ["Si", 0.5011, 0.8337, 0.0519], ["Si", 0.5012, 0.3332, 0.0522], ["Si", 0.6678, 0.6672, 0.0525], ["Si", 0.8336, 0.9996, 0.0514], ["Si", 0.6684, 0.1671, 0.0519], ["Si", 0.8339, 0.5004, 0.0512], ["Si", 0.9989, 0.8338, 0.051], ["Si", 0.0019, 0.3351, 0.0519], ["C", 0.1667, 0.5, 0.0652], ["C", 0.3333, 0.8333, 0.0652], ["C", 0.1667, 1.0, 0.0652], ["C", 0.3333, 0.3333, 0.0652], ["C", 0.5, 0.6667, 0.0652], ["C", 0.5, 0.1667, 0.0652], ["C", 0.6667, 0.5, 0.0652], ["C", 0.8333, 0.8333, 0.0652], ["C", 0.6667, 1.0, 0.0652], ["C", 0.8333, 0.3333, 0.0652], ["C", 0.0, 0.6667, 0.0652], ["C", 0.0, 0.1667, 0.0652], ["Si", 0.1667, 0.5, 0.1045], ["Si", 0.3333, 0.8333, 0.1045], ["Si", 0.1667, 1.0, 0.1045], ["Si", 0.3333, 0.3333, 0.1045], ["Si", 0.5, 0.6667, 0.1045], ["Si", 0.5, 0.1667, 0.1045], ["Si", 0.6667, 0.5, 0.1045], ["Si", 0.8333, 0.8333, 0.1045], ["Si", 0.6667, 1.0, 0.1045], ["Si", 0.8333, 0.3333, 0.1045], ["Si", 0.0, 0.6667, 0.1045], ["Si", 0.0, 0.1667, 0.1045], ["C", 0.1667, 0.6667, 0.1175], ["C", 0.3333, 0.0, 0.1175], ["C", 0.1667, 0.1667, 0.1175], ["C", 0.3333, 0.5, 0.1175], ["C", 0.5, 0.8333, 0.1175], ["C", 0.5, 0.3333, 0.1175], ["C", 0.6667, 0.6667, 0.1175], ["C", 0.8333, 0.0, 0.1175], ["C", 0.6667, 0.1667, 0.1175], ["C", 0.8333, 0.5, 0.1175], ["C", 0.0, 0.8333, 0.1175], ["C", 0.0, 0.3333, 0.1175], ["Si", 0.1667, 0.6667, 0.1567], ["Si", 0.3333, 0.0, 0.1567], ["Si", 0.1667, 0.1667, 0.1567], ["Si", 0.3333, 0.5, 0.1567], ["Si", 0.5, 0.8333, 0.1567], ["Si", 0.5, 0.3333, 0.1567], ["Si", 0.6667, 0.6667, 0.1567], ["Si", 0.8333, 0.0, 0.1567], ["Si", 0.6667, 0.1667, 0.1567], ["Si", 0.8333, 0.5, 0.1567], ["Si", 0.0, 0.8333, 0.1567], ["Si", 0.0, 0.3333, 0.1567], ["C", 1.0, 0.5, 0.1696], ["C", 0.1667, 0.8333, 0.1696], ["C", 0.0, 0.0, 0.1696], ["C", 0.1667, 0.3333, 0.1696], ["C", 0.3333, 0.6667, 0.1696], ["C", 0.3333, 0.1667, 0.1696], ["C", 0.5, 0.5, 0.1696], ["C", 0.6667, 0.8333, 0.1696], ["C", 0.5, 1.0, 0.1696], ["C", 0.6667, 0.3333, 0.1696], ["C", 0.8333, 0.6667, 0.1696], ["C", 0.8333, 0.1667, 0.1696], ["Si", 1.0, 0.5, 0.2089], ["Si", 0.1667, 0.8333, 0.2089], ["Si", 0.0, 0.0, 0.2089], ["Si", 0.1667, 0.3333, 0.2089], ["Si", 0.3333, 0.6667, 0.2089], ["Si", 0.3333, 0.1667, 0.2089], ["Si", 0.5, 0.5, 0.2089], ["Si", 0.6667, 0.8333, 0.2089], ["Si", 0.5, 1.0, 0.2089], ["Si", 0.6667, 0.3333, 0.2089], ["Si", 0.8333, 0.6667, 0.2089], ["Si", 0.8333, 0.1667, 0.2089], ["C", 0.1667, 0.6667, 0.222], ["C", 0.3333, 0.0, 0.222], ["C", 0.1667, 0.1667, 0.222], ["C", 0.3333, 0.5, 0.222], ["C", 0.5, 0.8333, 0.222], ["C", 0.5, 0.3333, 0.222], ["C", 0.6667, 0.6667, 0.222], ["C", 0.8333, 0.0, 0.222], ["C", 0.6667, 0.1667, 0.222], ["C", 0.8333, 0.5, 0.222], ["C", 0.0, 0.8333, 0.222], ["C", 0.0, 0.3333, 0.222], ["H", 0.1667, 0.6667, 0.2442], ["H", 0.3333, 0.0, 0.2442], ["H", 0.1667, 0.1667, 0.2442], ["H", 0.3333, 0.5, 0.2442], ["H", 0.5, 0.8333, 0.2442], ["H", 0.5, 0.3333, 0.2442], ["H", 0.6667, 0.6667, 0.2442], ["H", 0.8333, 0.0, 0.2442], ["H", 0.6667, 0.1667, 0.2442], ["H", 0.8333, 0.5, 0.2442], ["H", 0.0, 0.8333, 0.2442], ["H", 0.0, 0.3333, 0.2442], ["O", 0.8569, 0.8938, 0.7096], ["Ge", 0.4635, 0.9472, 0.6354], ["O", 0.8456, 0.8665, 0.8705], ["O", 0.4918, 0.7335, 0.7562], ["O", 0.0035, 0.7217, 0.8666], ["O", 0.8491, 0.7677, 0.8042], ["O", 0.3622, 0.0064, 0.8705], ["O", 0.8092, 0.1735, 0.6026], ["O", 0.5278, 0.8312, 0.647], ["O", 0.9796, 0.2958, 0.9191], ["O", 0.8356, 0.0445, 0.6509], ["O", 0.6754, 0.0521, 0.9403], ["O", 0.6044, 0.9763, 0.8876], ["Ge", 0.3288, 0.5788, 0.7477], ["O", 0.0965, 0.9233, 0.6904], ["Ge", 0.0788, 0.6323, 0.8484], ["O", 0.5745, 0.5021, 0.7974], ["O", 0.6871, 0.8521, 0.602], ["Ge", 0.9174, 0.0189, 0.8484], ["O", 0.7672, 0.6722, 0.7507], ["O", 0.8773, 0.0058, 0.9189], ["Ta", 0.2035, 0.7017, 0.9443], ["O", 0.2944, 0.2705, 0.8032], ["O", 0.4919, 0.9977, 0.6006], ["Ge", 0.1685, 0.1655, 0.618], ["Ge", 0.514, 0.8915, 0.7716], ["Ge", 0.8704, 0.1983, 0.6717], ["O", 0.4779, 0.4491, 0.9222], ["O", 0.8156, 0.6455, 0.6032], ["O", 0.7716, 0.6392, 0.9085], ["O", 0.8436, 0.3256, 0.6522], ["Ge", 0.9862, 0.1573, 0.9407], ["Ge", 0.7064, 0.8784, 0.6381], ["O", 0.2954, 0.8529, 0.6504], ["Ge", 0.428, 0.3723, 0.7789], ["O", 0.996, 0.9689, 0.7567], ["O", 0.2119, 0.5887, 0.6539], ["Ta", 0.3118, 0.7091, 0.6844], ["O", 0.1898, 0.2111, 0.9205], ["Ge", 0.0586, 0.0004, 0.7208], ["O", 0.1952, 0.344, 0.9651], ["Ge", 0.3401, 0.3335, 0.9456], ["O", 0.7916, 0.6414, 0.9646], ["Ge", 0.8312, 0.6965, 0.8743], ["O", 0.2988, 0.2223, 0.8612], ["O", 0.3104, 0.5823, 0.7117], ["O", 0.0409, 0.5384, 0.9661], ["Ge", 0.4534, 0.9918, 0.8982], ["O", 0.0536, 0.0292, 0.8267], ["Ge", 0.1923, 0.2742, 0.6799], ["O", 0.1563, 0.7097, 0.7001], ["Ge", 0.192, 0.2546, 0.8838], ["O", 0.5159, 0.5178, 0.6039], ["O", 0.2687, 0.744, 0.8485], ["Ge", 0.5894, 0.0546, 0.7123], ["O", 0.1648, 0.8285, 0.966], ["O", 0.6689, 0.3136, 0.9651], ["O", 0.0627, 0.7586, 0.7657], ["O", 0.054, 0.316, 0.6736], ["Ge", 0.6672, 0.5797, 0.6263], ["O", 0.0089, 0.5133, 0.6021], ["O", 0.2354, 0.4358, 0.8865], ["O", 0.0142, 0.0154, 0.6028], ["Ge", 0.5024, 0.4608, 0.6803], ["Ge", 0.4066, 0.1939, 0.7264], ["O", 0.6099, 0.4494, 0.6533], ["Ge", 0.3689, 0.9281, 0.8385], ["O", 0.3042, 0.0204, 0.8181], ["O", 0.178, 0.5699, 0.764], ["O", 0.7215, 0.7308, 0.6485], ["O", 0.3437, 0.8501, 0.921], ["O", 0.6652, 0.7959, 0.9659], ["Ge", 0.7673, 0.7093, 0.7152], ["O", 0.1107, 0.5933, 0.9127], ["O", 0.3332, 0.6726, 0.9666], ["Ta", 0.6435, 0.6318, 0.9377], ["O", 0.5065, 0.1555, 0.9165], ["Ge", 0.6778, 0.6469, 0.8185], ["O", 0.5362, 0.1809, 0.7061], ["O", 0.0082, 0.6811, 0.6499], ["O", 0.0205, 0.0392, 0.9645], ["O", 0.5876, 0.6064, 0.7032], ["Ta", 0.143, 0.6668, 0.6261], ["Ge", 0.1618, 0.6983, 0.7838], ["O", 0.5915, 0.7449, 0.8278], ["O", 0.1646, 0.3163, 0.6031], ["O", 0.7713, 0.1349, 0.7025], ["O", 0.3489, 0.8328, 0.7914], ["O", 0.342, 0.443, 0.6665], ["Ge", 0.5874, 0.148, 0.947], ["O", 0.5841, 0.1198, 0.6476], ["Ge", 0.242, 0.1373, 0.8281], ["O", 0.1775, 0.1526, 0.653], ["O", 0.4666, 0.0121, 0.9695], ["O", 0.4738, 0.8856, 0.6975], ["O", 0.5487, 0.0271, 0.7479], ["O", 0.3873, 0.3049, 0.7007], ["Ge", 0.6773, 0.9367, 0.825], ["O", 0.5998, 0.754, 0.9163], ["O", 0.3496, 0.1974, 0.9657], ["O", 0.2432, 0.0485, 0.7348], ["Ge", 0.0737, 0.4343, 0.8954], ["O", 0.1614, 0.8228, 0.6016], ["O", 0.3393, 0.4276, 0.7558], ["Ge", 0.724, 0.2417, 0.6252], ["O", 0.1032, 0.1757, 0.7101], ["O", 0.679, 0.9648, 0.789], ["Ge", 0.9189, 0.7952, 0.7702], ["O", 0.049, 0.6127, 0.8125], ["O", 0.494, 0.5008, 0.969], ["Ge", 0.6935, 0.9442, 0.9153], ["O", 0.5522, 0.9919, 0.8336], ["O", 0.7084, 0.578, 0.8495], ["O", 0.4933, 0.287, 0.7572], ["O", 0.892, 0.1967, 0.9675], ["O", 0.0132, 0.1697, 0.8705], ["O", 0.8581, 0.6274, 0.6995], ["O", 0.008, 0.4596, 0.8635], ["Ge", 0.0237, 0.742, 0.684], ["O", 0.3194, 0.1654, 0.6023], ["O", 0.3104, 0.6792, 0.6026], ["O", 0.6685, 0.3352, 0.6029]]}, "structure_after_r2scan": {"lattice_angstrom": [[9.228, 5.328, 0.0], [-9.228, 5.328, 0.0], [0.0, 0.0, 48.207]], "sites_fractional": [["Si", 0.9993, 0.4999, 0.5678], ["Si", 0.1631, 0.8304, 0.5684], ["Si", 0.9992, 0.0003, 0.5687], ["Si", 0.1643, 0.33, 0.5693], ["Si", 0.3284, 0.6673, 0.5694], ["Si", 0.3304, 0.1651, 0.5686], ["Si", 0.5003, 0.5026, 0.5697], ["Si", 0.6692, 0.8356, 0.5685], ["Si", 0.4945, 0.9952, 0.5674], ["Si", 0.6648, 0.3306, 0.5686], ["Si", 0.8273, 0.6606, 0.5693], ["Si", 0.8271, 0.1661, 0.5689], ["C", 0.1636, 0.6653, 0.5542], ["C", 0.3293, 0.9982, 0.5553], ["C", 0.1649, 0.1653, 0.5547], ["C", 0.331, 0.4991, 0.5569], ["C", 0.4987, 0.8303, 0.5557], ["C", 0.4986, 0.3334, 0.5564], ["C", 0.665, 0.6665, 0.5554], ["C", 0.8332, 0.0023, 0.5556], ["C", 0.6612, 0.1638, 0.555], ["C", 0.8305, 0.4969, 0.5554], ["C", 0.9943, 0.8299, 0.5564], ["C", 0.9974, 0.331, 0.5561], ["Si", 0.1666, 0.6667, 0.5161], ["Si", 0.3326, 0.9999, 0.5164], ["Si", 0.1666, 0.1667, 0.5163], ["Si", 0.3333, 0.5002, 0.5171], ["Si", 0.5, 0.8326, 0.5166], ["Si", 0.5001, 0.3337, 0.5168], ["Si", 0.6667, 0.6668, 0.5166], ["Si", 0.8339, 0.0011, 0.5166], ["Si", 0.6661, 0.1666, 0.5162], ["Si", 0.8332, 0.4998, 0.5164], ["Si", 0.9989, 0.8326, 0.5168], ["Si", 0.9999, 0.3329, 0.5167], ["C", 0.1667, 0.5, 0.5033], ["C", 0.3333, 0.8333, 0.5033], ["C", 0.1667, 1.0, 0.5033], ["C", 0.3333, 0.3333, 0.5033], ["C", 0.5, 0.6667, 0.5033], ["C", 0.5, 0.1667, 0.5033], ["C", 0.6667, 0.5, 0.5033], ["C", 0.8333, 0.8333, 0.5033], ["C", 0.6667, 1.0, 0.5033], ["C", 0.8333, 0.3333, 0.5033], ["C", 0.0, 0.6667, 0.5033], ["C", 0.0, 0.1667, 0.5033], ["Si", 0.1667, 0.5, 0.464], ["Si", 0.3333, 0.8333, 0.464], ["Si", 0.1667, 1.0, 0.464], ["Si", 0.3333, 0.3333, 0.464], ["Si", 0.5, 0.6667, 0.464], ["Si", 0.5, 0.1667, 0.464], ["Si", 0.6667, 0.5, 0.464], ["Si", 0.8333, 0.8333, 0.464], ["Si", 0.6667, 1.0, 0.464], ["Si", 0.8333, 0.3333, 0.464], ["Si", 0.0, 0.6667, 0.464], ["Si", 0.0, 0.1667, 0.464], ["C", 0.1667, 0.6667, 0.4509], ["C", 0.3333, 0.0, 0.4509], ["C", 0.1667, 0.1667, 0.4509], ["C", 0.3333, 0.5, 0.4509], ["C", 0.5, 0.8333, 0.4509], ["C", 0.5, 0.3333, 0.4509], ["C", 0.6667, 0.6667, 0.4509], ["C", 0.8333, 0.0, 0.4509], ["C", 0.6667, 0.1667, 0.4509], ["C", 0.8333, 0.5, 0.4509], ["C", 0.0, 0.8333, 0.4509], ["C", 0.0, 0.3333, 0.4509], ["Si", 0.1667, 0.6667, 0.4118], ["Si", 0.3333, 0.0, 0.4118], ["Si", 0.1667, 0.1667, 0.4118], ["Si", 0.3333, 0.5, 0.4118], ["Si", 0.5, 0.8333, 0.4118], ["Si", 0.5, 0.3333, 0.4118], ["Si", 0.6667, 0.6667, 0.4118], ["Si", 0.8333, 0.0, 0.4118], ["Si", 0.6667, 0.1667, 0.4118], ["Si", 0.8333, 0.5, 0.4118], ["Si", 0.0, 0.8333, 0.4118], ["Si", 0.0, 0.3333, 0.4118], ["C", 1.0, 0.5, 0.3988], ["C", 0.1667, 0.8333, 0.3988], ["C", 0.0, 0.0, 0.3988], ["C", 0.1667, 0.3333, 0.3988], ["C", 0.3333, 0.6667, 0.3988], ["C", 0.3333, 0.1667, 0.3988], ["C", 0.5, 0.5, 0.3988], ["C", 0.6667, 0.8333, 0.3988], ["C", 0.5, 1.0, 0.3988], ["C", 0.6667, 0.3333, 0.3988], ["C", 0.8333, 0.6667, 0.3988], ["C", 0.8333, 0.1667, 0.3988], ["Si", 1.0, 0.5, 0.3595], ["Si", 0.1667, 0.8333, 0.3595], ["Si", 0.0, 0.0, 0.3595], ["Si", 0.1667, 0.3333, 0.3595], ["Si", 0.3333, 0.6667, 0.3595], ["Si", 0.3333, 0.1667, 0.3595], ["Si", 0.5, 0.5, 0.3595], ["Si", 0.6667, 0.8333, 0.3595], ["Si", 0.5, 1.0, 0.3595], ["Si", 0.6667, 0.3333, 0.3595], ["Si", 0.8333, 0.6667, 0.3595], ["Si", 0.8333, 0.1667, 0.3595], ["C", 0.1667, 0.6667, 0.3465], ["C", 0.3333, 0.0, 0.3465], ["C", 0.1667, 0.1667, 0.3465], ["C", 0.3333, 0.5, 0.3465], ["C", 0.5, 0.8333, 0.3465], ["C", 0.5, 0.3333, 0.3465], ["C", 0.6667, 0.6667, 0.3465], ["C", 0.8333, 0.0, 0.3465], ["C", 0.6667, 0.1667, 0.3465], ["C", 0.8333, 0.5, 0.3465], ["C", 0.0, 0.8333, 0.3465], ["C", 0.0, 0.3333, 0.3465], ["H", 0.1667, 0.6667, 0.3243], ["H", 0.3333, 0.0, 0.3243], ["H", 0.1667, 0.1667, 0.3243], ["H", 0.3333, 0.5, 0.3243], ["H", 0.5, 0.8333, 0.3243], ["H", 0.5, 0.3333, 0.3243], ["H", 0.6667, 0.6667, 0.3243], ["H", 0.8333, 0.0, 0.3243], ["H", 0.6667, 0.1667, 0.3243], ["H", 0.8333, 0.5, 0.3243], ["H", 0.0, 0.8333, 0.3243], ["H", 0.0, 0.3333, 0.3243], ["Si", 0.0089, 0.5069, 0.9986], ["Si", 0.1663, 0.8346, 0.9997], ["Si", 0.0046, 0.0071, 0.9978], ["Si", 0.1733, 0.3372, 0.9993], ["Si", 0.3365, 0.6686, 0.0006], ["Si", 0.3366, 0.171, 0.9993], ["Si", 0.5027, 0.501, 0.0022], ["Si", 0.6697, 0.8277, 0.9981], ["Si", 0.4975, 0.0022, 0.0015], ["Si", 0.672, 0.3309, 0.9989], ["Si", 0.8273, 0.6622, 0.9977], ["Si", 0.846, 0.1698, 0.9994], ["C", 0.1705, 0.6706, 0.0138], ["C", 0.3286, 0.0011, 0.0139], ["C", 0.1693, 0.1692, 0.013], ["C", 0.3349, 0.5016, 0.0137], ["C", 0.5035, 0.8348, 0.0122], ["C", 0.505, 0.3325, 0.0131], ["C", 0.6676, 0.6645, 0.0144], ["C", 0.8339, 0.9972, 0.0123], ["C", 0.6723, 0.1653, 0.0127], ["C", 0.8363, 0.4994, 0.0116], ["C", 0.9964, 0.8328, 0.0108], ["C", 0.0067, 0.3386, 0.0128], ["Si", 0.1676, 0.6676, 0.0522], ["Si", 0.332, 0.0004, 0.0524], ["Si", 0.1674, 0.1673, 0.0519], ["Si", 0.3331, 0.5003, 0.0524], ["Si", 0.5014, 0.8339, 0.0517], ["Si", 0.5014, 0.3332, 0.052], ["Si", 0.6677, 0.6672, 0.0525], ["Si", 0.8335, 0.9994, 0.0515], ["Si", 0.6686, 0.167, 0.0519], ["Si", 0.8341, 0.5004, 0.0513], ["Si", 0.9991, 0.8335, 0.051], ["Si", 0.0021, 0.3352, 0.0518], ["C", 0.1667, 0.5, 0.0652], ["C", 0.3333, 0.8333, 0.0652], ["C", 0.1667, 1.0, 0.0652], ["C", 0.3333, 0.3333, 0.0652], ["C", 0.5, 0.6667, 0.0652], ["C", 0.5, 0.1667, 0.0652], ["C", 0.6667, 0.5, 0.0652], ["C", 0.8333, 0.8333, 0.0652], ["C", 0.6667, 1.0, 0.0652], ["C", 0.8333, 0.3333, 0.0652], ["C", 0.0, 0.6667, 0.0652], ["C", 0.0, 0.1667, 0.0652], ["Si", 0.1667, 0.5, 0.1045], ["Si", 0.3333, 0.8333, 0.1045], ["Si", 0.1667, 1.0, 0.1045], ["Si", 0.3333, 0.3333, 0.1045], ["Si", 0.5, 0.6667, 0.1045], ["Si", 0.5, 0.1667, 0.1045], ["Si", 0.6667, 0.5, 0.1045], ["Si", 0.8333, 0.8333, 0.1045], ["Si", 0.6667, 1.0, 0.1045], ["Si", 0.8333, 0.3333, 0.1045], ["Si", 0.0, 0.6667, 0.1045], ["Si", 0.0, 0.1667, 0.1045], ["C", 0.1667, 0.6667, 0.1175], ["C", 0.3333, 0.0, 0.1175], ["C", 0.1667, 0.1667, 0.1175], ["C", 0.3333, 0.5, 0.1175], ["C", 0.5, 0.8333, 0.1175], ["C", 0.5, 0.3333, 0.1175], ["C", 0.6667, 0.6667, 0.1175], ["C", 0.8333, 0.0, 0.1175], ["C", 0.6667, 0.1667, 0.1175], ["C", 0.8333, 0.5, 0.1175], ["C", 0.0, 0.8333, 0.1175], ["C", 0.0, 0.3333, 0.1175], ["Si", 0.1667, 0.6667, 0.1567], ["Si", 0.3333, 0.0, 0.1567], ["Si", 0.1667, 0.1667, 0.1567], ["Si", 0.3333, 0.5, 0.1567], ["Si", 0.5, 0.8333, 0.1567], ["Si", 0.5, 0.3333, 0.1567], ["Si", 0.6667, 0.6667, 0.1567], ["Si", 0.8333, 0.0, 0.1567], ["Si", 0.6667, 0.1667, 0.1567], ["Si", 0.8333, 0.5, 0.1567], ["Si", 0.0, 0.8333, 0.1567], ["Si", 0.0, 0.3333, 0.1567], ["C", 1.0, 0.5, 0.1696], ["C", 0.1667, 0.8333, 0.1696], ["C", 0.0, 0.0, 0.1696], ["C", 0.1667, 0.3333, 0.1696], ["C", 0.3333, 0.6667, 0.1696], ["C", 0.3333, 0.1667, 0.1696], ["C", 0.5, 0.5, 0.1696], ["C", 0.6667, 0.8333, 0.1696], ["C", 0.5, 1.0, 0.1696], ["C", 0.6667, 0.3333, 0.1696], ["C", 0.8333, 0.6667, 0.1696], ["C", 0.8333, 0.1667, 0.1696], ["Si", 1.0, 0.5, 0.2089], ["Si", 0.1667, 0.8333, 0.2089], ["Si", 0.0, 0.0, 0.2089], ["Si", 0.1667, 0.3333, 0.2089], ["Si", 0.3333, 0.6667, 0.2089], ["Si", 0.3333, 0.1667, 0.2089], ["Si", 0.5, 0.5, 0.2089], ["Si", 0.6667, 0.8333, 0.2089], ["Si", 0.5, 1.0, 0.2089], ["Si", 0.6667, 0.3333, 0.2089], ["Si", 0.8333, 0.6667, 0.2089], ["Si", 0.8333, 0.1667, 0.2089], ["C", 0.1667, 0.6667, 0.222], ["C", 0.3333, 0.0, 0.222], ["C", 0.1667, 0.1667, 0.222], ["C", 0.3333, 0.5, 0.222], ["C", 0.5, 0.8333, 0.222], ["C", 0.5, 0.3333, 0.222], ["C", 0.6667, 0.6667, 0.222], ["C", 0.8333, 0.0, 0.222], ["C", 0.6667, 0.1667, 0.222], ["C", 0.8333, 0.5, 0.222], ["C", 0.0, 0.8333, 0.222], ["C", 0.0, 0.3333, 0.222], ["H", 0.1667, 0.6667, 0.2442], ["H", 0.3333, 0.0, 0.2442], ["H", 0.1667, 0.1667, 0.2442], ["H", 0.3333, 0.5, 0.2442], ["H", 0.5, 0.8333, 0.2442], ["H", 0.5, 0.3333, 0.2442], ["H", 0.6667, 0.6667, 0.2442], ["H", 0.8333, 0.0, 0.2442], ["H", 0.6667, 0.1667, 0.2442], ["H", 0.8333, 0.5, 0.2442], ["H", 0.0, 0.8333, 0.2442], ["H", 0.0, 0.3333, 0.2442], ["O", 0.843, 0.8679, 0.7103], ["Ge", 0.4599, 0.9357, 0.6353], ["O", 0.8277, 0.8412, 0.8709], ["O", 0.4733, 0.6996, 0.7556], ["O", 0.9926, 0.7076, 0.8664], ["O", 0.8319, 0.7408, 0.8043], ["O", 0.3628, 0.9944, 0.8715], ["O", 0.8061, 0.1662, 0.6025], ["O", 0.5291, 0.8236, 0.6456], ["O", 0.9683, 0.2811, 0.9186], ["O", 0.8367, 0.0357, 0.6507], ["O", 0.6615, 0.027, 0.9422], ["O", 0.607, 0.9662, 0.8881], ["Ge", 0.3076, 0.5447, 0.7487], ["O", 0.0761, 0.8997, 0.6895], ["Ge", 0.0654, 0.6135, 0.8491], ["O", 0.5649, 0.4702, 0.7969], ["O", 0.6912, 0.8447, 0.6016], ["Ge", 0.8975, 0.9912, 0.8482], ["O", 0.7543, 0.6438, 0.7509], ["O", 0.8745, 0.9948, 0.9194], ["Ta", 0.2029, 0.6974, 0.9442], ["O", 0.286, 0.2374, 0.8038], ["O", 0.4899, 0.9926, 0.6008], ["Ge", 0.1655, 0.1617, 0.6179], ["Ge", 0.4978, 0.8588, 0.7709], ["Ge", 0.8621, 0.1848, 0.6719], ["O", 0.4674, 0.437, 0.922], ["O", 0.8105, 0.6371, 0.6031], ["O", 0.7606, 0.6161, 0.9087], ["O", 0.8391, 0.3138, 0.6522], ["Ge", 0.9832, 0.1483, 0.9408], ["Ge", 0.7071, 0.8702, 0.6376], ["O", 0.2921, 0.8378, 0.6503], ["Ge", 0.4143, 0.3411, 0.779], ["O", 0.9811, 0.9405, 0.7566], ["O", 0.2022, 0.5721, 0.6531], ["Ta", 0.2977, 0.6762, 0.6851], ["O", 0.1758, 0.1981, 0.9207], ["Ge", 0.0446, 0.9767, 0.7208], ["O", 0.1902, 0.3394, 0.9647], ["Ge", 0.33, 0.3231, 0.9452], ["O", 0.789, 0.6344, 0.9648], ["Ge", 0.8175, 0.6732, 0.8746], ["O", 0.2733, 0.1873, 0.8618], ["O", 0.2841, 0.5454, 0.7127], ["O", 0.0386, 0.5343, 0.9657], ["Ge", 0.4599, 0.9873, 0.8989], ["O", 0.0322, 0.0047, 0.8255], ["Ge", 0.1821, 0.2573, 0.681], ["O", 0.1475, 0.6913, 0.6998], ["Ge", 0.1694, 0.2298, 0.8832], ["O", 0.5119, 0.5135, 0.6037], ["O", 0.2556, 0.7202, 0.8501], ["Ge", 0.5745, 0.0226, 0.7118], ["O", 0.1631, 0.8247, 0.9658], ["O", 0.6747, 0.3123, 0.9648], ["O", 0.0479, 0.7306, 0.7658], ["O", 0.0451, 0.3023, 0.6759], ["Ge", 0.6619, 0.5703, 0.6261], ["O", 0.006, 0.5072, 0.6017], ["O", 0.2196, 0.4128, 0.8843], ["O", 0.0122, 0.0123, 0.6026], ["Ge", 0.4911, 0.4399, 0.6799], ["Ge", 0.3913, 0.1658, 0.7253], ["O", 0.5995, 0.4353, 0.6524], ["Ge", 0.3563, 0.9036, 0.8407], ["O", 0.2752, 0.9783, 0.8199], ["O", 0.1581, 0.5377, 0.765], ["O", 0.7159, 0.7194, 0.6487], ["O", 0.3457, 0.8481, 0.9218], ["O", 0.6669, 0.7904, 0.9656], ["Ge", 0.7543, 0.6812, 0.7155], ["O", 0.1206, 0.5857, 0.9122], ["O", 0.3327, 0.6695, 0.9663], ["Ta", 0.638, 0.6192, 0.938], ["O", 0.5216, 0.1558, 0.9159], ["Ge", 0.6618, 0.6155, 0.8187], ["O", 0.5128, 0.142, 0.7048], ["O", 0.0003, 0.6652, 0.6494], ["O", 0.018, 0.034, 0.9648], ["O", 0.5752, 0.5812, 0.7036], ["Ta", 0.1405, 0.6593, 0.6256], ["Ge", 0.1475, 0.6711, 0.7843], ["O", 0.5731, 0.7118, 0.8273], ["O", 0.1625, 0.3128, 0.6032], ["O", 0.7563, 0.1104, 0.7018], ["O", 0.334, 0.8055, 0.7902], ["O", 0.3316, 0.4308, 0.6678], ["Ge", 0.5957, 0.1455, 0.9471], ["O", 0.5794, 0.1089, 0.6476], ["Ge", 0.2207, 0.103, 0.8287], ["O", 0.171, 0.1432, 0.6529], ["O", 0.4647, 0.02, 0.9697], ["O", 0.465, 0.8503, 0.6973], ["O", 0.536, 0.9958, 0.7473], ["O", 0.375, 0.2791, 0.6994], ["Ge", 0.6586, 0.904, 0.8246], ["O", 0.5955, 0.7403, 0.9163], ["O", 0.3443, 0.1917, 0.9654], ["O", 0.2276, 0.0173, 0.7333], ["Ge", 0.0657, 0.4212, 0.8955], ["O", 0.1581, 0.8173, 0.6017], ["O", 0.3189, 0.3941, 0.7571], ["Ge", 0.7187, 0.2314, 0.6251], ["O", 0.0917, 0.1525, 0.7106], ["O", 0.6623, 0.9306, 0.7885], ["Ge", 0.9047, 0.7662, 0.7707], ["O", 0.0367, 0.59, 0.8133], ["O", 0.4903, 0.4958, 0.9686], ["Ge", 0.6907, 0.9307, 0.9163], ["O", 0.5363, 0.9625, 0.8332], ["O", 0.6972, 0.552, 0.8497], ["O", 0.4775, 0.259, 0.7559], ["O", 0.8857, 0.1888, 0.967], ["O", 0.9915, 0.1451, 0.8696], ["O", 0.8466, 0.6031, 0.699], ["O", 0.9894, 0.442, 0.8647], ["Ge", 0.0125, 0.7184, 0.6837], ["O", 0.3167, 0.1627, 0.6024], ["O", 0.3087, 0.6746, 0.6024], ["O", 0.6671, 0.3292, 0.6031]]}, "definitions": "The barrier for holes is the channel's valence edge less the insulator's, and that for electrons is the insulator's conduction edge less the channel's. By our own rule, the glass's valence edge passes over one filled level for every 20 anions, which in oxides usually puts it 0.2 to 0.7 eV under the highest, and with nitrogen can put it further. Its conduction edge passes over up to as many empty levels that are spread over fewer than ten atoms.", "run_times": ["r²SCAN and HSE06 on the channel's crystal (8 atoms): 8 s on 16 vCPUs (Intel Xeon).", "melt, quench and vibrations of the glass with PET-MAD, 6 runs (113 atoms): 2,566 to 3,112 s each on 4 vCPUs (AMD EPYC).", "r²SCAN relaxation of the glass in the DFT code, 6 runs (113 atoms): 136 to 574 s each on 16 vCPUs (AMD EPYC, Intel Xeon).", "levels of the glass in the DFT code, once with HSE06 and twice with dielectric-dependent PBE0, 6 runs (113 atoms): 417 to 1,131 s each on 16 vCPUs (AMD EPYC, Intel Xeon).", "melt and quench of the insulator on the channel with PET-MAD, 10 runs (290 atoms): 890 to 2,941 s each on 16 vCPUs (AMD EPYC, Intel Xeon).", "r²SCAN relaxation of the stack in the DFT code, 10 runs (386 atoms): 218 to 754 s each on 16 vCPUs (AMD EPYC, Intel Xeon)."]}